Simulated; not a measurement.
{"formula": "CuInZrSe2S", "space_group": "Cmcm", "property": "dielectric response", "method": {"name": "r²SCAN perturbation theory, at 0 K", "program": "dft", "known_error": "In our tests against measurements, in r²SCAN, electronic permittivities over 5, in transition metals' compounds, were typically 16% too high (12 crystals), and static ones over 40 were from 6 to 130% too high, the largest worst (8, mostly measured at room temperature)."}, "notes": ["In our tests on crystals that have gaps under 1.5 eV and no Pb or Bi, the electronic permittivity was up to 40% off.", "Our six compounds of Cu had electronic permittivities 15 to 38% too high.", "The indices and the reflectance, at normal incidence, hold well below the gap and above the vibrations, and the polarisability is by Clausius and Mossotti's relation. A single permittivity is a mean over directions, and the single index and the reflectance follow from the mean electronic permittivity. The principal indices are listed lowest first, and the birefringence is their spread.", "Tensors have x along a and y in the plane of a and b, and a Born tensor is that of the atom at its site's listed position, with a row for each direction of the field.", "The listed frequencies are harmonic, at Γ and transverse, with each degenerate set given once. Stability away from Γ wasn't calculated.", "The remaining notes are on the crystal's structure and ground state.", "r²SCAN puts Cu's and Ag's filled d levels too high, so such a compound's gap is typically 0.6 to 1.1 eV too narrow, and can close."], "caution": "Some of these results are doubtful; see the notes after them.", "values": {"static_permittivity": 59.7, "electronic_permittivity": 13.6, "ionic_permittivity": 46.1, "refractive_index": 3.69, "principal_refractive_indices": [3.509, 3.735, 3.818], "birefringence": 0.309, "reflectance_below_the_gap": 0.329, "electronic_polarisability_Å3_per_formula_unit": 25.9, "static_permittivity_tensor": [[71.2, 0, 0], [0, 43.8, 0], [0, 0, 64.2]], "electronic_permittivity_tensor": [[13.9, 0, 0], [0, 12.3, 0], [0, 0, 14.6]], "born_charges_e": [{"site": "Cu", "mean": 0.07, "tensor": [[0.04, 0, 0], [0, 0.43, 0], [0, 0, -0.26]]}, {"site": "In", "mean": 2.76, "tensor": [[2.2, 0, 0], [0, 3.6, 0], [0, 0, 2.47]]}, {"site": "Zr", "mean": 6.28, "tensor": [[7.62, 0, 0], [0, 3.54, 0.34], [0, -0.13, 7.68]]}, {"site": "Se", "mean": -3.06, "tensor": [[-4.14, 0, 0], [0, -2.78, 0.25], [0, 0.79, -2.25]]}, {"site": "S", "mean": -2.99, "tensor": [[-1.56, 0, 0], [0, -2.0, 0], [0, 0, -5.4]]}], "infrared_active_frequencies_cm-1": [28, 33, 53, 67, 77, 83, 97, 107, 158, 174, 199, 225, 225, 241, 254, 258], "permittivity_that_each_adds": [7.61, 2.41, 9.73, 2.61, 0.02, 8.34, 0.0, 11.3, 0.02, 1.52, 0.01, 0.04, 0.37, 1.63, 0.16, 0.35], "other_optical_frequencies_cm-1": [24, 45, 54, 59, 78, 79, 94, 101, 133, 133, 152, 162, 197, 203, 249, 250, 318], "highest_polar_longitudinal_frequency_cm-1": 297}, "structure": {"cell": {"a": 3.806, "b": 14.279, "c": 9.879}, "sites": [["Cu", "4c", 0, 0.4661, 0.25], ["In", "4c", 0, 0.7334, 0.25], ["Zr", "4a", 0, 0, 0], ["Se", "8f", 0, 0.3688, 0.0506], ["S", "4c", 0, 0.0593, 0.25]], "relaxed_in": "r²SCAN", "starting_structure": "a calculated one from the Open Quantum Materials Database"}, "ground_state": {"method": "r²SCAN", "program": "dft", "energy_above_hull_meV_per_atom": 48, "magnetic_order": "none"}, "notes_on_the_results": {"notes": ["The least direct gap is only 0.42 eV in r²SCAN, whose gaps are usually too narrow, so the electronic permittivity and the figures that grow with it may be too large. In our tests r²SCAN's ε∞ was 7% above measurement in GaAs, but 29% in Cu₂O, whose band edge has d states.", "Of the 46.1 that the ions add to the mean permittivity, 11.3 comes from the vibration at 107 cm⁻¹ (kinetic energy 66% Zr and 33% Se), 9.73 from that at 53 cm⁻¹ (73% In and 19% Se) and 8.34 from that at 83 cm⁻¹ (49% Zr, 26% Se and 23% Cu). The lowest vibration that adds 0.1 or more is at 28 cm⁻¹ (74% In and 14% Se), and adds 7.61. The polar vibrations' mean frequency, weighted by what each adds and taken over inverse squares, is 50 cm⁻¹.", "The lowest optical vibration's kinetic energy is 100% In, and the highest one's 98% S.", "The structure's symmetry forbids piezoelectricity."]}, "run_times": {"this_property": ["r²SCAN DFPT Γ-point phonons, permittivity and Born charges with their ground state (12 atoms, 144 k-points, further k-points of its own for the field's response): 3.0 min on 16 vCPUs (Intel Xeon).", "r²SCAN DFPT Γ-point phonons with their ground state (12 atoms, 648 k-points): 6.1 min on 16 vCPUs (Intel Xeon).", "Together these used 2.4 vCPU-hours."]}}